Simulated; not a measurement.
{"formula": "La2RhIr", "space_group": "Amm2", "property": "electric field gradients and quadrupole couplings", "method": {"name": "r²SCAN", "program": "dft", "known_error": "These runs use's own PAW data, which differ from the ground state's."}, "notes": ["The gradients are for atoms at rest. Vzz is the tensor's principal value of largest size. A coupling is the size of eQVzz/h, for the isotope's tabulated quadrupole moment Q (Stone, IAEA, INDC(NDS)-0833, 2021). A site's number counts its element's sites in the structure's order.", "Spin–orbit coupling is left out, which can move the gradients at and beside Ir. In our tests it moved some heavy elements' by next to nothing, and Bi's in Bi₂Se₃ by over half."], "caution": "Some of these results are doubtful; see the notes after them.", "structure": {"cell": {"a": 4.173, "b": 4.007, "c": 11.369}, "sites": [["La", "2a", 0, 0, 0], ["La", "2b", 0.5, 0, 0.2799], ["Rh", "2a", 0, 0, 0.7267], ["Ir", "2b", 0.5, 0, 0.5552]], "relaxed_in": "r²SCAN", "starting_structure": "a calculated one from the Alexandria database"}, "values": {"sites": {"La1": {"Vzz_1e21_V_per_m2": -4.95, "asymmetry": 0.47, "isotope": "139La", "quadrupole_coupling_size_MHz": 24.6, "highest_NQR_line_MHz": 5.16}, "La2": {"Vzz_1e21_V_per_m2": 5.5, "asymmetry": 0.45, "isotope": "139La", "quadrupole_coupling_size_MHz": 27.4, "highest_NQR_line_MHz": 5.75}, "Rh": {"Vzz_1e21_V_per_m2": 6.41, "asymmetry": 0.4}, "Ir": {"Vzz_1e21_V_per_m2": 18.1, "asymmetry": 0.27, "Vzz_axis": "along b", "isotope": "191Ir", "quadrupole_coupling_size_MHz": 357, "highest_NQR_line_MHz": 180}}}, "ground_state": {"method": "r²SCAN", "program": "dft", "energy_above_hull_meV_per_atom": 48, "magnetic_order": "none"}, "notes_on_the_results": {"notes": ["By Löwdin's projections in the DFT code, Ir's d orbitals hold 8.18 electrons, and dxy + dx²−y² − (dxz + dyz)/2 − dz² is −0.05, with z along the axis of Vzz. These counts move charge from anions to cations, so they compare only between sites with like neighbours, and to about 0.03 electron. A positive imbalance makes Vzz more positive, but uneven p orbitals, which aren't counted, often outweigh it.", "The gradient at Ir is less sure than the known error says.", "At La1, La2 and Rh, a coarser mesh of k-points may change the gradient by up to a quarter, or by 0.04 × 10²¹ V/m² where it is small.", "The remaining notes are on the crystal's structure and ground state.", "Another structure of this formula, one from Alexandria in space group P2_1/m, lies 6 meV per atom below the crystal."]}, "run_times": {"this_property": ["r²SCAN single point with electric field gradients (4 atoms, 11,172 k-points): 49 s on 16 vCPUs (Intel Xeon).", "r²SCAN single point with electric field gradients on a coarser k-mesh as a check (4 atoms, 4,200 k-points): 4.7 min on 4 vCPUs (Intel Xeon).", "r²SCAN single point (4 atoms, 2,160 k-points): 58 s on 4 vCPUs (AMD EPYC).", "Together these used 36 vCPU-minutes."]}}